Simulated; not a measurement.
{"formula": "BaNiGa3", "space_group": "I4mm", "property": "plasma frequency and Fermi velocity", "method": {"name": "r²SCAN", "program": "The DFT code and BoltzTraP2 26.3.1", "known_error": "In our tests on 28 metals, its plasma frequencies missed the measured ones by 13% in the median and were mostly too high, most of all in the magnets Fe and FeSn, at 1.7 and 2.6 times the measured."}, "notes": ["BoltzTraP2 interpolated the bands from 180 irreducible k-points. The sums over the Fermi surface are at 300 K, without spin–orbit coupling. The plasma frequency is Drude's, unscreened. All electrons are taken to have one mean free path λ, which isn't calculated. Correlations that make electrons heavier are left out."], "values": {"plasma_frequency_eV": 4.82, "rms_fermi_velocity_1e5_m_per_s": 5.7, "resistivity_times_mean_free_path_1e-16_ohm_m2": 12.9, "lowest_plasma_frequency_eV": 3.96, "highest_plasma_frequency_eV": 5.2, "resistivity_times_mean_free_path_along_best_axis_1e-16_ohm_m2": 10.9, "resistivity_times_mean_free_path_along_worst_axis_1e-16_ohm_m2": 20.3}, "structure": {"cell": {"a": 4.425, "c": 10.57}, "sites": [["Ba", "2a", 0, 0, 0], ["Ni", "2a", 0, 0, 0.3641], ["Ga", "2a", 0, 0, 0.6036], ["Ga", "4b", 0, 0.5, 0.2576]], "relaxed_in": "r²SCAN", "starting_structure": "a calculated one from the Alexandria database"}, "ground_state": {"method": "r²SCAN", "program": "dft", "energy_above_hull_meV_per_atom": 119, "magnetic_order": "none"}, "notes_on_the_results": {"notes": ["The plasma frequency is 5.20 eV in the ab plane and 3.96 along c, with a root mean square of 4.82. On their own k-mesh, these sums have 0.57 states per eV and atom at the Fermi level.", "The resistivity times λ is 10.9 × 10⁻¹⁶ Ω m² in the ab plane and 20.3 along c, with a harmonic mean of 12.9."]}, "run_times": {"this_property": ["r²SCAN single point with band energies, 3 runs (5 atoms, 512 k-points): from 36 s (bands at 89 k-points) to 89 s (bands at 320 k-points) on 4 vCPUs (Intel Xeon), summing to 2.8 min.", "BoltzTraP2, band interpolation and Boltzmann transport, 2 runs (5 atoms): 4 s (3 bands, 89 irreducible k-points) and 5 s (4 bands, 180 irreducible k-points) on 4 vCPUs (AMD EPYC).", "Together these used 12 vCPU-minutes."]}}